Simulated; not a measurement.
{"step": "AlH2Cl* → AlHCl* + H*", "face": "CoAl(110)", "about": "Part of a network of reactions for the thermal atomic layer deposition of CoAl on itself. The slab was cut from the crystal at rev-vdW-DF2's lattice (a = 2.839 Å), and is 6.2 Å thick, with its lowest 50% of atoms held and Al and Co outermost. It's the face that NiAl and RhAl have lowest in rev-vdW-DF2, and its surface energy is 5% above that of CoAl's own lowest, (210), at the middle of the film's range of chemical potentials. In rev-vdW-DF2's tests of this slab with Cl, CO and an adatom, a finer k-mesh than the energies' moved an energy of adsorption by up to 0.02 eV (0.8%), a wider cell (where the site was the same) by 0.006 eV (0.3%), and more held layers by 0.04 eV (1.9%), where the percentages are of those energies' mean size. The clean slab has no moment in rev-vdW-DF2, but r²SCAN+rVV10 has a magnetic state that is 41 meV an atom lower, which isn't used.", "method": "Plane-wave PAW DFT in our DFT code. rev-vdW-DF2 made the structures and vibrations, from starts that learned potentials proposed, and r²SCAN+rVV10, optB88-vdW and RPBE are single points on those structures. optB88-vdW is close kin to rev-vdW-DF2, so their agreement shows little, and RPBE has no dispersion, so it binds large fragments too weakly. A star marks what is adsorbed. Each fragment is alone in its cell on a clean face, where a film that grows is crowded and rough. Energies are electronic, with no zero-point energy unless they say so. The slab is Al32Co32, with its lowest 32 atoms held, in a cell of 0.91 nm² by 22.5 Å, with a dipole correction. Its k-mesh is 2×2 shifted for structures and 3×3 shifted for energies, which are extrapolated from a Gaussian smearing of 0.2 eV. Each energy had a search for lower electronic states. rev-vdW-DF2's also tested for a magnet, and the other methods have spin only where it found one. Wavenumbers are with the slab held still, so by the reduced mass the stretch of a bond to one of its atoms is too low, by up to about half where that atom is much the lighter. Reactants and products are each at their lowest found, and apart, from runs that aren't among those timed here. Free molecules and solids were relaxed in rev-vdW-DF2 too, in cells and meshes of their own, and each method has one cutoff for them and the slab. Atoms count as bonded within 1.22 times the sum of their covalent radii plus 0.1 Å, and hollows of different stacking aren't told apart.", "search": "The learned potential PET-MAD began 18 scans and 40 guesses with the bonds half made, and refined the lowest, which it also tried at 24 other places. Another learned potential climbed from 32 copies of the lowest tops. DFT tried 1 of the lowest paths, and a lower one may exist. Moves between sites and conformers are taken to be faster than the step. One calculator jumped between all these structures, which is the likely cause of any warning on its trajectory's energy.", "known_errors": ["Against 15 barriers of small molecules on Ru, Rh, Ir and NiAl, derived from measurements (three are those of functionals that match molecular beams, one of them RPBE), the mean absolute error was 0.41 eV (46% of the mean size) in rev-vdW-DF2, 0.50 (55%) in r²SCAN+rVV10, 0.35 (39%) in optB88-vdW and 0.16 (18%) in RPBE. On average rev-vdW-DF2 put the 7 from the gas 0.56 eV (77%) too low, the 5 splittings on the surface 0.29 eV (31%) too low and the 3 recombinations 0.28 eV (22%) too high. In rev-vdW-DF2, 29 differences between them of over 0.2 eV (0.87 on average) were 58% off, and 86% had the right sign. So rev-vdW-DF2 missed our pass mark (0.2 eV and 25%, with differences under 50% off and 85% right in sign). RPBE met it. Trends between faces are barely tested. No measured case had a halogen, a precursor or a large ligand, or was on Mo or a silicide.", "In all 26 whole reactions that were checked against tabulated enthalpies (of metal halides, carbonyls and RuO₄), all four methods put the way from the gaseous precursor to the film too far uphill, by a mean 1.6 to 1.9 eV a molecule (47% to 57% of the mean size). Their spread doesn't show this error, and how it's shared among the steps is unknown.", "A random 162 steps were searched again on PET-MAD alone, about three times as hard and from another seed. In rev-vdW-DF2 its top was over 0.1 eV lower (about 14% of a typical barrier) in 24, and that much higher in 11. Only 10 of the lower ones were converged saddles that lead to the products, and those were at most 0.5 eV lower.", "As a test of the program alone, VASP made r²SCAN+rVV10 single points on the same structures for 1099 steps of smaller fragments without spin. Its barriers differed from our DFT code's by a mean 0.004 eV (0.6% of their mean size), and by at most 0.03."], "outcome": "The top is a saddle that was converged on DFT's forces, with a negative curvature along its mode. DFT relaxations from its two sides gave the structures before and after it. Those could stop at 0.05 eV/Å, so either may be a shelf and no true minimum.", "top_above_the_reactants_eV": {"rev-vdW-DF2": 0.0, "r²SCAN+rVV10": 0.01, "optB88-vdW": 0.01, "RPBE": 0.0, "range": "0.01 eV, of values near zero (0.01 eV without RPBE)"}, "top_above_the_free_molecule_eV": {"rev-vdW-DF2": -3.53, "r²SCAN+rVV10": -4.06, "optB88-vdW": -3.33, "RPBE": -2.95, "range": "1.11 eV, 32% of their mean size (0.73 eV without RPBE)", "signs": "agree"}, "reaction_energy_eV": {"rev-vdW-DF2": -0.2, "r²SCAN+rVV10": -0.18, "optB88-vdW": -0.19, "RPBE": -0.19, "range": "0.02 eV, 11% of their mean size (0.02 eV without RPBE)", "signs": "agree"}, "rates": {"about": "By transition-state theory, at kT/h over the highest in free energy of the top and the two sides, with no tunnelling, diffusion or count of equivalent paths. Where two fragments meet, a constant is per site, and is to be multiplied by both coverages. The adsorbate's atoms vibrate harmonically on a rigid slab, with imaginary modes and those under 50 cm⁻¹ raised to that, which understates the entropy of what is loosely bound.", "°C": [200, 300, 400], "forward": {"rev-vdW-DF2_zero_point_change_to_the_top_eV": -0.03, "rev-vdW-DF2_prefactor_over_the_top_at_300_°C_per_s": "8.5e+12", "log10_rate_constant_per_s": {"rev-vdW-DF2": [13.0, 13.1, 13.1], "r²SCAN+rVV10": [13.0, 13.1, 13.1], "optB88-vdW": [13.0, 13.1, 13.1], "RPBE": [13.0, 13.1, 13.1], "range": [0.0, 0.0, 0.0], "range_without_RPBE": [0.0, 0.0, 0.0]}}, "backward": {"rev-vdW-DF2_zero_point_change_to_the_top_eV": -0.03, "rev-vdW-DF2_prefactor_over_the_top_at_300_°C_per_s": "1.4e+13", "log10_rate_constant_per_s": {"rev-vdW-DF2": [11.1, 11.6, 11.9], "r²SCAN+rVV10": [11.3, 11.7, 12.0], "optB88-vdW": [11.2, 11.6, 11.9], "RPBE": [11.2, 11.6, 12.0], "range": [0.2, 0.1, 0.1], "range_without_RPBE": [0.2, 0.1, 0.1]}}, "from_the_gas": {"about": "Of an ideal gas that is trapped at every collision, and then either leaves or takes this step, on 15 sites a nm².", "collisions_per_site_and_s_at_10_Pa": [10000.0, 9100.0, 8400.0], "log10_chance_per_collision": {"rev-vdW-DF2": [0.0, 0.0, 0.0], "r²SCAN+rVV10": [0.0, 0.0, 0.0], "optB88-vdW": [0.0, 0.0, 0.0], "RPBE": [0.0, 0.0, 0.0], "range": [0.0, 0.0, 0.0], "range_without_RPBE": [0.0, 0.0, 0.0]}}}, "in_rev-vdW-DF2": {"apart": {"AlH2Cl*": "Al to 2 Al and 2 Co; H to 1 Co (×2)", "AlHCl*": "Al to 2 Al and 2 Co; H to 1 Co", "H*": "H to 2 Co"}, "along_the_path": {"before": {"eV_against_the_top_on_the_structures_mesh": 0.0, "parting_Al1–H3_Å": 2.0, "bonded": "Al to 2 Al and 2 Co; H to 1 Co (×2)"}, "top": {"eV_against_the_top_on_the_structures_mesh": 0.0, "parting_Al1–H3_Å": 2.18, "bonded": "Al to 2 Al and 2 Co; H to 1 Co (×2)"}, "after": {"eV_against_the_top_on_the_structures_mesh": -0.16, "parting_Al1–H3_Å": 2.93, "bonded": "Al to 2 Al and 2 Co; H to 2 Co; H to 1 Co"}}, "at_the_top": {"bonds_to_the_slab_Å": {"Al1–Co(s)": [2.31, 2.33], "Al1–Al(s)": [2.79, 2.79], "H3–Co(s)": [1.53], "H4–Co(s)": [1.53]}, "own_bonds_Å": {"Al1–Cl2": 2.1, "Al1–H4": 1.99}, "bader_charge_e": 0.35, "bader_charges_e": {"Al1": 1.79, "Cl2": -0.8, "H3": -0.28, "H4": -0.36}, "work_function_eV": {"clean": 5.0, "with_it": 5.22}, "d_band_centre_of_the_bonded_atoms_when_clean_eV": -0.72, "largest_move_of_a_slab_atom_Å": 0.15, "wavenumbers_cm-1": "275i 42 66 139 194 200 223 247 551 579 1766 1773", "structure_Å": "Al1 0.00 0.00 1.75; Cl2 0.02 0.06 3.84; H3 1.14 1.80 1.27; H4 -1.14 -1.59 1.40; Al(s) -1.73 1.18 -0.10; Al(s) 1.68 -1.23 -0.09; Co(s) -0.85 -1.20 -0.06; Co(s) 0.81 1.15 -0.08"}}, "notes": ["No barrier was sought between the gas and its adsorbed state."], "run_times": ["a search for a fragment's poses with the learned potential PET-MAD (68 atoms): 158 s on 16 vCPUs (AMD EPYC).", "a search for a step's saddles with the learned potential PET-MAD (68 atoms): 486 s on 16 vCPUs (AMD EPYC).", "rev-vdW-DF2 search for a saddle and its ends in our DFT code, with the learned potential PET-MAD choosing the steps (68 atoms): 225 s on 16 vCPUs (AMD EPYC).", "rev-vdW-DF2 relaxation of a slab in our DFT code (64 atoms): 17 s on 16 vCPUs (AMD EPYC).", "rev-vdW-DF2 single point on a slab in our DFT code, with a search for lower electronic states, 3 runs (64 to 68 atoms): 11 to 485 s each on 16 vCPUs (AMD EPYC).", "r²SCAN+rVV10 single point on a slab in our DFT code, with a search for lower electronic states, 2 runs (64 to 68 atoms): 62 to 88 s each on 16 vCPUs (AMD EPYC).", "optB88-vdW single point on a slab in our DFT code, with a search for lower electronic states, 2 runs (64 to 68 atoms): 23 to 44 s each on 16 vCPUs (AMD EPYC).", "RPBE single point on a slab in our DFT code, with a search for lower electronic states, 2 runs (64 to 68 atoms): 15 to 26 s each on 16 vCPUs (AMD EPYC).", "searches for saddles and their ends with a learned potential, and not DFT (68 atoms): 20 s on one shared H100.", "rev-vdW-DF2 force constants of an adsorbate by finite differences in our DFT code (68 atoms): 293 s on 16 vCPUs (AMD EPYC)."]}